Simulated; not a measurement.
{"formula": "Fe2Co", "space_group": "P4/mmm", "property": "Bader charges", "method": {"name": "r²SCAN, with Bader's analysis of the density", "program": "our DFT code", "known_error": "In our tests on over 100 crystals, our DFT code's and VASP's mean charges of an element differed by 0.01 e in the median, and by about 0.3 e at most, in perchlorates, where our DFT code's match a calculation with all the electrons."}, "notes": ["Sites are numbered by element in the order of the structure's list, and are given only where an element's atoms differ by 0.05 e or more.", "A Bader charge is not an oxidation state: in a salt it's usually smaller, and in an alloy it also counts how the atoms share the space.", "Our own script averages the atoms' charges, and gives any maximum of the density on a bond between two like atoms of a non-metal or metalloid to those atoms.", "Electrons between the atoms, as in an electride, count as an atom's unless the density has a maximum there.", "The remaining notes are on the crystal's structure and ground state.", "r²SCAN puts the magnetic metals Cr, Fe and Co too low in energy beside many of their compounds, so one that has been made can seem unstable, most of all where that element is among its competing phases.", "r²SCAN can give a metal moments that are too large, or that the real one lacks, and can choose the wrong order."], "values": {"mean_charges_e": {"Fe": 0.13, "Co": -0.26}, "charges_of_unlike_sites_e": {"Fe1": 0.26, "Fe2": -0.01, "Fe3": 0.14}, "mean_basin_volumes_Å3": {"Fe": 11.3, "Co": 11.9}}, "structure": {"cell": {"a": 2.834, "c": 8.585}, "sites": [["Fe", "1a", 0, 0, 0], ["Fe", "1d", 0.5, 0.5, 0.5], ["Fe", "2g", 0, 0, 0.3295], ["Co", "2h", 0.5, 0.5, 0.1644]], "relaxed_in": "r²SCAN", "starting_structure": "a calculated one from the Alexandria database"}, "ground_state": {"method": "r²SCAN", "program": "our DFT code", "energy_above_hull_meV_per_atom": 1, "magnetic_order": "ferromagnetic"}, "run_times": {"this_property": ["Our DFT code, r²SCAN single point with Bader charges (6 atoms, 1,152 k-points, spin-polarised): 4.7 min on 4 vCPUs (Intel Xeon)."]}}